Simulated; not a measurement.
{"formula": "Ba2YInTe5", "space_group": "Cmc2_1", "property": "lattice thermal conductivity", "of": {"temperature_K": 300}, "method": {"name": "the phonons' Boltzmann equation with three-phonon, four-phonon and isotope scattering, and wave-like tunnelling between branches, on forces from r²SCAN+rVV10", "program": "The DFT code, phono3py 4.13 and FourPhonon 1.3, with our own scripts for the force constants", "known_error": "In our test of r²SCAN near 300 K on 44 crystals that are bonded in three dimensions, it lay typically 13% above single crystals' measured values and 50% above polycrystals', and one in ten was off by a factor of 2."}, "notes": ["The conductivity is a mean over directions, for the perfect lattice as it is at 0 K, whether or not that survives to this temperature.", "The force constants were fitted to the forces in 78 randomly displaced supercells, with Born charges found by perturbation theory with r²SCAN.", "The strongest bonds set the cubic forces' share, which says little of a loosely held atom.", "The carriers' medians are weighted by the heat that each mode carries, and that of the free path needn't be the product of the other two. These medians follow whichever modes still carry the heat, so more scattering can raise them.", "The carriers' speed along a direction is only its part that way, and the figures that name no direction are of the mean.", "Branches are counted from the lowest at each wavevector.", "The phonons' mesh has 390 wavevectors, and a listed mode's share of the heat is that of all its equivalent wavevectors together. The modes nearest Γ also stand for the longer waves that the mesh misses, so their shares, and those of the lowest frequencies, depend on the mesh.", "Tunnelling between branches is in the conductivity, and is left out of the shares of the heat and of the medians.", "The grains' walls are taken to scatter every phonon. The values by axis within one grain have the bulk crystal's tunnelling.", "An element's sites are numbered in the order in which the structure lists them.", "Wavevectors q are in the reciprocal axes of the conventional cell.", "The values leave out spin–orbit coupling.", "The remaining notes are on the crystal's structure and ground state.", "Without spin–orbit coupling, a narrow gap in r²SCAN+rVV10 of a compound of Sb, Te, Hg or Tl can be too wide as well as too narrow.", "With spin–orbit coupling a gap in r²SCAN+rVV10 is usually too narrow, so it needn't be nearer the real one than the gap without."], "structure": {"cell": {"a": 4.545, "b": 20.228, "c": 14.189}, "sites": [["Ba", "4a", 0, 0.1191, 0], ["Ba", "4a", 0, 0.1304, 0.3663], ["Y", "4a", 0, 0.2088, 0.6642], ["In", "4a", 0, 0.444, 0.249], ["Te", "4a", 0, 0.049, 0.6316], ["Te", "4a", 0, 0.2922, 0.0207], ["Te", "4a", 0, 0.3097, 0.3174], ["Te", "4a", 0, 0.3563, 0.681], ["Te", "4a", 0, 0.4956, 0.921]], "relaxed_in": "r²SCAN+rVV10", "starting_structure": "a measured one from the Crystallography Open Database"}, "values": {"conductivity_W_per_m_K": 1.3, "conductivity_by_axis_W_per_m_K": {"a": 2.1, "b": 0.72, "c": 0.97}, "isotopically_pure_conductivity_W_per_m_K": 1.3, "conductivity_in_100_nm_grains_W_per_m_K": 0.97, "conductivity_by_axis_within_one_100_nm_grain_W_per_m_K": {"a": 1.7, "b": 0.51, "c": 0.73}, "frequency_below_which_heat_is_carried_in_100_nm_grains_cm-1": {"50%": 37, "90%": 87}, "percent_of_heat_by_the_lowest_three_branches_in_100_nm_grains": 47, "lattice_thermal_diffusivity_mm2_per_s": 1.1, "isochoric_heat_capacity_MJ_per_m3_K": 1.12, "heat_carriers": {"median_free_path_nm": 23, "median_speed_km_per_s": 1.4, "median_lifetime_ps": 15, "percent_of_heat_capacity_that_carries_half_the_heat": 1.4}, "heat_carriers_along_the_best_direction": {"median_speed_km_per_s": 1.2, "median_lifetime_ps": 12, "percent_of_heat_capacity_that_carries_half_the_heat": 1.4}, "heat_carriers_along_the_worst_direction": {"median_speed_km_per_s": 1.1, "median_lifetime_ps": 23, "percent_of_heat_capacity_that_carries_half_the_heat": 0.25}, "frequency_below_which_heat_is_carried_cm-1": {"50%": 30, "90%": 74}, "percent_of_heat_by_frequency_cm-1": {"0 to 20": 28, "20 to 40": 37, "40 to 60": 19, "60 to 80": 7, "80 to 100": 4, "100 to 120": 1, "over 120": 4}, "percent_of_heat_by_branch": {"1": 22, "2": 17, "3": 18, "4": 7, "5": 5, "6": 4, "7 to 54": 27}, "modes_that_carry_the_most_heat": [{"branch": 3, "at": "q = (1/13, 0, 0)", "equivalent_wavevectors": 2, "frequency_cm-1": 19, "speed_km_per_s": 3.4, "lifetime_ps": 50, "percent_of_heat": 3.3}, {"branch": 1, "at": "q = (1/13, 0, 1/5)", "equivalent_wavevectors": 4, "frequency_cm-1": 12, "speed_km_per_s": 1.7, "lifetime_ps": 120, "percent_of_heat": 3.0}, {"branch": 3, "at": "q = (0, 0, 1/5)", "equivalent_wavevectors": 2, "frequency_cm-1": 14, "speed_km_per_s": 2.8, "lifetime_ps": 63, "percent_of_heat": 2.2}, {"branch": 3, "at": "q = (1/13, 1/3, 0)", "equivalent_wavevectors": 4, "frequency_cm-1": 25, "speed_km_per_s": 3.1, "lifetime_ps": 23, "percent_of_heat": 2.0}, {"branch": 1, "at": "q = (1/13, 1/3, 1/5)", "equivalent_wavevectors": 8, "frequency_cm-1": 15, "speed_km_per_s": 1.7, "lifetime_ps": 41, "percent_of_heat": 1.9}, {"branch": 3, "at": "q = (0, 1/3, 1/5)", "equivalent_wavevectors": 4, "frequency_cm-1": 21, "speed_km_per_s": 2.7, "lifetime_ps": 29, "percent_of_heat": 1.9}, {"branch": 2, "at": "q = (0, 1/3, 0)", "equivalent_wavevectors": 2, "frequency_cm-1": 10, "speed_km_per_s": 1.8, "lifetime_ps": 88, "percent_of_heat": 1.6}, {"branch": 3, "at": "q = (0, 1/3, 0)", "equivalent_wavevectors": 2, "frequency_cm-1": 15, "speed_km_per_s": 2.7, "lifetime_ps": 37, "percent_of_heat": 1.5}], "heat_capacity_weighted_anharmonic_linewidth_percent_of_frequency": 1.7, "cubic_forces_at_classical_thermal_displacements_percent_of_harmonic": 22, "four_phonon_percent_of_heat_carrying_phonons_scattering": 8, "tunnelling_percent_of_conductivity": 9}, "ground_state": {"method": "r²SCAN+rVV10", "program": "dft", "energy_above_hull_meV_per_atom": 0, "magnetic_order": "none"}, "notes_on_the_results": {"notes": ["The conductivity would be 9% higher without four-phonon scattering, and 2% lower in the relaxation-time approximation.", "Our own correction for the longest sound waves, which phono3py's mesh samples poorly, gives 11% of the conductivity.", "Tunnelling isn't calculated again for the mean values without four-phonon scattering, with one isotope of each element and in grains, but is held at 0.12 W/(m K).", "By the fitted force constants, the lowest optical mode at Γ is 28 cm⁻¹, with 60% of its kinetic energy on Te (23% on Te1 and 15% on Te2) and 24% on Ba (14% on Ba2 and 10% on Ba1); and the lowest mode of the waves that double the cell, at q = (0, 0, 1/2), is 18 cm⁻¹, moving the atoms mostly along b, with 56% of its kinetic energy on Te (12% on Te1 and 12% on Te4), 25% on Ba (14% on Ba2 and 12% on Ba1) and 11% on In. Under 40 cm⁻¹ the fit can be off by tens of cm⁻¹, and can hide a weak instability.", "A separate calculation of its harmonic spectrum, by frozen waves, found no imaginary mode at its own wavevectors."]}, "run_times": {"this_property": ["Drawing of randomly displaced supercells: 1 s on 4 vCPUs (AMD EPYC).", "r²SCAN+rVV10 single point, 82 runs: from 16 s (54 atoms, 4 k-points) to 87 s (90 atoms, 8 k-points) on 16 vCPUs (AMD EPYC), summing to 48 min.", "r²SCAN DFPT permittivity and Born charges with their ground state (18 atoms, 40 k-points, 360-point k-mesh for the density and further k-points of its own for the field's response): 3.8 min on 16 vCPUs (AMD EPYC).", "phono3py and FourPhonon, phonon Boltzmann transport with three-phonon scattering and randomly sampled four-phonon processes, after a fit of force constants to given forces (18 atoms, 390 three-phonon q-points): 4.2 min on 16 vCPUs (AMD EPYC).", "Together these used 15 vCPU-hours."]}}